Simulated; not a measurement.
{"formula": "Y3Pt4Ga2", "space_group": "C2/m", "property": "optical response and colour of a metal", "method": {"name": "r²SCAN", "program": "dft", "known_error": "In our tests on 21 metals, its reflectance near 633 nm missed the measured one by 4 percentage points in the median, but by 19 to 28 in copper, TiN and AuAl₂, and in an earlier test by 38 in VN."}, "notes": ["The spectrum is that of independent particles, without local fields or spin–orbit coupling. The free electrons' damping isn't calculated, but taken as 0.1 eV. The transitions between bands are smeared by 0.1 eV, and their lifetimes, which would smooth peaks and dips, are left out.", "A reflectance is a flat surface's at normal incidence, and the colour is that of its mirror reflection in daylight. They and ε are means over polarisations. The film is free-standing and has that mean ε, and the sunlight is AM1.5G. The sphere is far smaller than the wavelength, and a value for a range is a mean over photon energy.", "The lowest plasmon is taken as the first energy at which ε₁ rises through zero with an ε₂ under 2, or under 5 if that zero is sharp. The strongest peak of energy loss can lie far higher. Over 8 eV ε₁ often grazes zero, so the plasmon can be many eV wide, and another zero could have counted. Its energy hasn't been tested against measurement."], "structure": {"cell": {"a": 10.015, "b": 4.246, "c": 8.666, "beta": 97.33}, "sites": [["Y", "2a", 0, 0, 0], ["Y", "4i", 0.3804, 0, 0.6161], ["Pt", "4i", 0.0901, 0, 0.632], ["Pt", "4i", 0.2883, 0, 0.9097], ["Ga", "4i", 0.319, 0, 0.213]], "relaxed_in": "r²SCAN", "starting_structure": "a calculated one from the Alexandria database"}, "values": {"unscreened_plasma_energy_of_free_electrons_eV": 3.96, "least_unscreened_plasma_energy_over_polarisations_eV": 2.84, "polarisation_of_plasmon_and_onset": "in the direction in which the crystal conducts best", "lowest_plasmon_eV": 12.92, "interband_onset_eV": null, "reflectance_percent": {"450 nm": 42, "550 nm": 45, "633 nm": 56, "650 nm": 57}, "permittivity_at_633_nm": {"ε1": -4.7, "ε2": 12}, "interband_ε2": {"0.5 eV": 75, "0.75 eV": 56, "1 eV": 40, "1.25 eV": 25, "1.5 eV": 16, "2 eV": 11, "3 eV": 9.5, "5 eV": 8.9}, "plasmonic_quality_−ε1/ε2_at_633_nm": 0.4, "colour_CIELAB": {"L*": 74, "a*": 7, "b*": 5, "C*": 9}, "sunlight_absorbed_by_an_opaque_piece_percent": 40, "daylight_through_a_10_nm_film_percent": 40, "width_of_hyperbolic_range_eV": 0.0, "absorption_of_a_small_sphere_in_water_um2_per_um3": {"400 to 700 nm": 23, "700 to 1350 nm": 5.7}, "mean_interband_ε2_from_800_to_2500_nm": 40}, "ground_state": {"method": "r²SCAN", "program": "dft", "energy_above_hull_meV_per_atom": 77, "magnetic_order": "none"}, "notes_on_the_results": {"notes": ["The free electrons' plasma energy is 3.96 eV (5.3 along b, 3.4 along c and 2.8 perpendicular to the bc plane). The plasmon is given for light polarised in the direction in which the crystal conducts best. That polarisation's ε₁ first rises through zero at 3.39 eV, but with an ε₂ of 6.8 that is too damped to count as a plasmon. The lowest zero that is sharp, or has little loss, is the plasmon at 12.92 eV.", "For light polarised in the direction in which the crystal conducts best, the ε₂ of the transitions between bands is already over 1 at 0.3 eV, the lowest energy that is looked at, so no onset is given. A clear window, in which it stays under 1 just above the plasmon, is looked for only where the plasmon lies under 5 eV.", "At 633 nm, by axis, ε is −8.7 + 9.0i along b, −3.8 + 12i along c and −1.5 + 14i perpendicular to the bc plane. Depending on the polarisation, the reflectance runs from 49 to 66%, a contrast of 17 points.", "The absorption of a small sphere of it in water has no strong, clear peak between 0.5 and 5 eV, but rises to 54 μm² per μm³ by 5 eV. The sphere's plasmon needs ε₁ near −3.5 and a small ε₂.", "From 2.14 eV to 3.89 eV, ε₁ is negative for one polarisation and positive for another, and that is the widest of several such stretches. But to count as hyperbolic it has to be larger in size than ε₂ in both, and no such range is 0.05 eV wide. Within that stretch it comes nearest at 3.04 eV, where ε is −3.8 + 12i at 36° from c and 3.3 + 8.2i at 28° from a.", "The remaining notes are on the crystal's structure and ground state.", "Another structure of this formula, one from Alexandria in space group C2/m too but with its atoms arranged differently, lies 50 meV per atom below the crystal."]}, "run_times": {"this_property": ["r²SCAN single point with independent-particle optics (9 atoms, 300 k-points, 155 bands, k·p interpolation between the k-points): 3.5 min on 4 vCPUs (Intel Xeon)."]}}